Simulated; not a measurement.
{"series": "CH3C(CH)CH*, on the clean faces of conductors", "what_changes": "the face", "about": "These values are gathered from the members' own records, and the series may have further members that aren't given here. A pair of members is compared in the methods that have both. The methods disagree on it if two put it in opposite orders, each by more than any stated margin, and it's otherwise too close to tell if one is within that margin. Signs are counted likewise. A percentage is null where the mean size is within the margin. Agreement between methods doesn't show that they're right.", "quantities": [{"quantity": "the energy of 4 CH4(g) → CH3C(CH)CH* + 5.5 H2(g), in eV", "methods_and_checks": ["Plane-wave PAW DFT. rev-vdW-DF2 made the structures and vibrations, from starts that learned potentials proposed, and r²SCAN+rVV10, optB88-vdW and RPBE are single points on those structures. optB88-vdW is close kin to rev-vdW-DF2, so their agreement shows little, and RPBE has no dispersion, so it binds large fragments too weakly. A star marks what is adsorbed. Each fragment is alone in its cell on a clean face, where a film that grows is crowded and rough. Energies are electronic, with no zero-point energy unless they say so. Against 9 binding energies of H, O and small molecules on Ru, Rh and Ir, derived from measurements, the mean absolute error was 0.33 eV (29% of the mean size) in rev-vdW-DF2, 0.49 (43%) in r²SCAN+rVV10, 0.33 (29%) in optB88-vdW and 0.29 (25%) in RPBE. In rev-vdW-DF2, all of them were too strong. RPBE's error is mostly that of NH₃ and two alkanes, which it binds too weakly or not at all. In rev-vdW-DF2, 7 differences between them of over 0.2 eV (0.61 on average) were 25% off, and 100% had the right sign. So rev-vdW-DF2 missed our pass mark (0.2 eV and 25%, with differences under 50% off and 85% right in sign). Trends between faces are barely tested. No measured case had a halogen, a precursor or a large ligand, or was on Mo or a compound."], "members": [{"member": "Al₃Sc(111)", "rev-vdW-DF2": 3.08, "r²SCAN+rVV10": 3.49, "optB88-vdW": 3.02, "RPBE": 4.36}, {"member": "IrAl(110)", "rev-vdW-DF2": 3.53, "r²SCAN+rVV10": 3.9, "optB88-vdW": 3.55, "RPBE": 4.63}, {"member": "Mo(110)", "rev-vdW-DF2": 2.1, "r²SCAN+rVV10": 2.39, "optB88-vdW": 2.18, "RPBE": 3.53}, {"member": "Mo(321)", "rev-vdW-DF2": 1.99, "r²SCAN+rVV10": 2.26, "optB88-vdW": 2.1, "RPBE": 3.38}, {"member": "Mo₃Si(110)", "rev-vdW-DF2": 3.2, "r²SCAN+rVV10": 3.67, "optB88-vdW": 3.19, "RPBE": 4.44}, {"member": "NiAl(110)", "rev-vdW-DF2": 4.13, "r²SCAN+rVV10": 4.42, "optB88-vdW": 4.11, "RPBE": 5.57}, {"member": "RhAl(110)", "rev-vdW-DF2": 4.14, "r²SCAN+rVV10": 4.52, "optB88-vdW": 4.18, "RPBE": 5.49}, {"member": "W(110)", "rev-vdW-DF2": 1.86, "r²SCAN+rVV10": 2.03, "optB88-vdW": 1.97, "RPBE": 3.26}, {"member": "hexagonal MoSi₂(10-11)", "rev-vdW-DF2": 2.7, "r²SCAN+rVV10": 3.06, "optB88-vdW": 2.68, "RPBE": 4.22}, {"member": "ε-TaN(10-11)", "rev-vdW-DF2": 2.31, "r²SCAN+rVV10": 2.59, "optB88-vdW": 2.24, "RPBE": 3.68}, {"member": "θ-CuAl₂(101)", "note": "It moves an atom of the slab by 1.08 Å, so it doesn't simply lie on the face as that was cut.", "rev-vdW-DF2": 4.07, "r²SCAN+rVV10": 4.51, "optB88-vdW": 3.95, "RPBE": 5.18}], "agreement": {"margin": 0.05, "all methods but RPBE": {"on_each_member's_sign": {"agree": 11, "disagree": 0}, "on_each_pair's_order": {"agree": 52, "disagree": 1, "too_close_to_tell": 2}}, "all methods": {"on_each_member's_sign": {"agree": 11, "disagree": 0}, "on_each_pair's_order": {"agree": 52, "disagree": 2, "too_close_to_tell": 1}}, "r²SCAN+rVV10 against rev-vdW-DF2": {"on_each_member's_sign": {"agree": 11, "disagree": 0}, "on_each_pair's_order": {"agree": 52, "disagree": 1, "too_close_to_tell": 2}, "mean_difference": 0.339, "mean_absolute_difference_as_percent_of_the_mean_size": 11.3, "mean_absolute_difference_in_changes_between_members_as_percent_of_their_mean_size": 9.8}, "optB88-vdW against rev-vdW-DF2": {"on_each_member's_sign": {"agree": 11, "disagree": 0}, "on_each_pair's_order": {"agree": 54, "disagree": 0, "too_close_to_tell": 1}, "mean_difference": 0.00545, "mean_absolute_difference_as_percent_of_the_mean_size": 2.0, "mean_absolute_difference_in_changes_between_members_as_percent_of_their_mean_size": 8.5}, "RPBE against rev-vdW-DF2": {"on_each_member's_sign": {"agree": 11, "disagree": 0}, "on_each_pair's_order": {"agree": 54, "disagree": 0, "too_close_to_tell": 1}, "mean_difference": 1.33, "mean_absolute_difference_as_percent_of_the_mean_size": 44.2, "mean_absolute_difference_in_changes_between_members_as_percent_of_their_mean_size": 14.8}}}]}